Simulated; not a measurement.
{"material": "amorphous Ti₅₉Pb₄₁ oxide", "nominal_atomic_percent": {"O": 61.39, "Pb": 15.83, "Ti": 22.78}, "how_its_cells_were_made": "The learned potential PET-MAD-S 1.6 cooled 6 melts of about 101 atoms (starting temperature 3300 to 4000 K) at 72 to 87 K/ps, with its pressure corrected to DFT's, to 45% of their starting temperature, and then to 300 K in a few ps. VASP, in r²SCAN+rVV10 without spin, then relaxed each glass's atoms and volume at 0 K. Springs kept the hot anions from pairing. So fast a quench leaves more disorder than a real glass has, and the composition may really crystallise or unmix.", "cell": "Number 5 of 6. One cell's values scatter about the glass's.", "atoms_in_the_cell": {"O": 62, "Pb": 16, "Ti": 23}, "structure": {"method": "A learned potential's quench, last relaxed in r²SCAN+rVV10 by our DFT code.", "cubic_cell_side_angstrom": 11.54, "positions_angstrom": {"O": [[9.12, 0.36, 4.12], [6.38, 8.96, 0.6], [5.73, 7.36, 8.89], [11.08, 10.29, 2.71], [10.73, 5.14, 3.73], [2.49, 1.18, 10.79], [9.75, 7.02, 0.77], [2.59, 10.02, 0.47], [5.59, 4.64, 6.95], [6.45, 9.74, 4.23], [6.83, 1.59, 0.03], [0.57, 6.2, 10.62], [10.44, 7.57, 3.43], [1.67, 10.19, 6.16], [2.03, 3.94, 10.92], [5.29, 1.64, 2.44], [8.8, 3.9, 5.56], [3.94, 5.44, 9.72], [6.47, 7.67, 6.11], [0.58, 6.27, 5.78], [4.21, 9.22, 5.42], [9.48, 4.91, 10.29], [1.47, 5.55, 2.85], [3.56, 8.41, 2.21], [4.27, 3.79, 4.06], [6.12, 4.38, 2.01], [4.23, 0.33, 8.59], [4.12, 9.34, 9.99], [6.37, 2.27, 5.26], [7.48, 11.2, 1.91], [10.12, 9.21, 9.38], [10.76, 2.59, 3.63], [9.25, 0.52, 9.65], [6.35, 7.53, 2.99], [9.57, 9.76, 0.6], [0.63, 8.28, 1.35], [2.12, 10.79, 3.29], [2.37, 7.28, 9.13], [1.2, 4.51, 8.36], [7.94, 2.79, 3.11], [10.88, 11.25, 7.6], [3.06, 4.92, 6.32], [2.79, 1.43, 5.24], [9.77, 0.94, 1.31], [8.67, 9.19, 2.86], [9.53, 1.62, 6.22], [4.27, 7.41, 0.06], [10.6, 9.71, 5.27], [1.76, 10.59, 9.06], [0.83, 3.34, 5.58], [1.34, 8.38, 4.1], [1.63, 1.54, 7.84], [7.57, 3.11, 7.93], [11.0, 4.16, 1.05], [7.5, 10.05, 9.26], [5.07, 10.41, 2.1], [0.22, 0.44, 5.06], [4.87, 11.32, 11.33], [6.51, 4.82, 4.62], [1.59, 2.65, 2.77], [4.24, 6.64, 4.49], [8.54, 10.47, 6.78]], "Pb": [[3.71, 2.17, 7.17], [7.78, 5.71, 2.92], [10.81, 11.37, 11.21], [8.11, 8.31, 10.71], [3.14, 2.62, 0.94], [9.74, 3.31, 7.69], [6.88, 0.95, 9.41], [0.81, 2.37, 9.82], [3.89, 6.12, 2.14], [5.9, 9.37, 7.71], [4.33, 11.26, 4.25], [6.13, 5.08, 9.09], [8.88, 8.32, 5.06], [2.5, 8.06, 6.23], [0.86, 8.58, 10.32], [8.56, 2.84, 0.85]], "Ti": [[10.56, 5.57, 11.42], [1.15, 11.33, 7.53], [2.03, 9.34, 2.08], [5.95, 0.45, 1.21], [7.04, 3.61, 6.18], [9.86, 11.39, 5.88], [6.81, 9.38, 2.45], [0.68, 10.19, 4.45], [0.37, 6.58, 3.94], [5.53, 8.14, 4.72], [9.35, 11.1, 2.45], [0.2, 4.06, 2.7], [4.48, 9.31, 0.52], [4.13, 7.44, 9.8], [3.4, 11.25, 10.03], [4.66, 5.05, 5.28], [9.23, 10.51, 8.6], [1.24, 1.91, 4.49], [10.38, 8.47, 1.8], [9.2, 2.37, 4.42], [2.05, 5.37, 9.76], [1.33, 4.77, 6.52], [5.95, 3.19, 3.36]]}}, "density": {"method": "The volume that VASP's r²SCAN+rVV10 gave after the learned potential's quench.", "known_error": "It was 4% from the measured density (root mean square) in 45 oxide glasses and dense films.", "g_per_cm3": 5.84}, "thermal_conductivity": {"method": "Calculated by the harmonic theory of Allen and Feldman, in r²SCAN+rVV10 without spin, by our plane-wave PAW DFT code. That relaxed the cell's atoms again at its volume, to 0.003 eV/Å, and found its force constants by perturbation theory, at 500 eV and Γ. They were interpolated to 4×4×4 wavevectors, with the long-ranged forces of the Born charges. A mode's diffusivity sums its couplings to the others by the heat flux, and we gave that sum's delta function a Gaussian's standard deviation of 0.99 meV, which is four spacings of the lower half of the modes. The modes have Bose–Einstein statistics, and the structure is frozen at every temperature. Anharmonicity, the long free paths of sound waves, any electrons' heat and a film's interfaces are left out.", "known_error": "It usually reads low, and it failed its check on films. For about 55 bulk oxide glasses at room temperature, it gave a median 0.8 of the measured value, and 0.65 to 1.1 for eight in ten. About a quarter of those were measured as diffusivities, which we multiplied by our own heat capacities. For 19 oxide and nitride films the median was 0.8 too, but that range was 0.5 to 1.6, and it predicted the changes between one laboratory's films no better than assuming none. In–Zn and In–Ga–Zn oxides read 0.45 to 0.75, and no oxide of Hf or Zr could be checked. Other temperatures are nearly unchecked, and the cold values can be much lower still, as Si₃N₄'s was at 100 K.", "at_300_k_w_per_m_k": 0.607, "along_x_y_and_z_at_300_k_w_per_m_k": [0.583, 0.606, 0.632], "by_temperature_w_per_m_k": {"100 K": 0.295, "150 K": 0.41, "200 K": 0.497, "250 K": 0.561, "300 K": 0.607, "400 K": 0.665, "500 K": 0.698, "600 K": 0.718}}, "dielectric_response": {"method": "Perturbation theory in r²SCAN+rVV10 by our DFT code, on a shifted 2×2×2 mesh, with the ions' part from the harmonic modes at Γ. One soft mode can dominate that part in a cell.", "known_error": "These weren't themselves checked against measurements. In 356 oxide cells both constants were a median 2% above those of a method in VASP, whose static constant erred by about 25% against measured oxides. That one was 1.6 to 1.8 times too high for five of nine films with much La or Zr, and only 0.4 to 0.6 of the four highest measured constants, those of Nb₂O₅, SrTa₂O₆, LaLuO₃ and a bismuth borate.", "electronic_dielectric_constant": 4.92, "static_dielectric_constant": 23.5, "mean_born_charges_e": {"O": -2.56, "Pb": 3.14, "Ti": 4.72}}, "run_times": ["r²SCAN+rVV10 relaxation, perturbation theory with a field and Allen–Feldman sums in our DFT code (101 atoms): 745 s on 16 vCPUs (AMD EPYC)."]}